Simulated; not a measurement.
{"reaction": "SnH3(OiPr) → SnH2 + iPrOH", "what": "Reductive elimination of H–OiPr from trihydrido(isopropoxo)tin, in the gas", "ligands": {"OiPr": "isopropoxo"}, "about": "Each species is calculated as one uncharged molecule in vacuum, in its lowest form found, whatever its form in a real solid, liquid or vapour. Molecules are chosen to fill series, and some have never been made.", "series": ["Reductive elimination of H–OiPr from MH3(OiPr), in the gas", "Reductive elimination of H–X from SnH3X, in the gas"], "method": {"program": "The DFT code, in Gaussian basis sets, with all electrons and scalar relativity (X2C).", "structures": "Shapes, conformers and spins were searched with the learned potential OrbMol-v2. The lowest few of each spin were then relaxed in PBE0-D3(BJ), which also gave the harmonic vibrations. That used x2c-TZVPPall on C and H, and the energies' basis on other atoms.", "energies": "Single points on those structures, each with a search for lower electronic states, in x2c-TZVPPall (quadruple zeta from K on) with added diffuse functions, and with no counterpoise correction. Open shells are unrestricted, and so is a singlet where that lowers it. Each species has the spin that is lowest in ωB97M-V, which is the main method. ωB97M(2) is a double hybrid.", "CCSD(T)": "On restricted Hartree–Fock orbitals, in x2c-TZVPPall, plus MP2's change on going to x2c-QZVPPall with added diffuse functions. Hf to Hg instead have cc-pwCVTZ-PP and cc-pwCVQZ-PP, with core potentials. The valence is correlated, with any shells just under it, and the rest is frozen. It isn't extrapolated to a complete basis.", "thermal_terms": "An ideal gas at 1 bar, of rigid rotors with PBE0-D3(BJ)'s unscaled harmonic vibrations. The entropy of modes under about 100 cm⁻¹ is damped by Grimme's formula. Only one conformer counts, so entropies and free energies of floppy molecules are rough. All the methods share these terms, and the spin–orbit shift.", "charges_and_bond_orders": "Intrinsic charges and spin populations come from the DFT code's own form of intrinsic atomic orbitals, and bond orders are Wiberg–Mayer indices in similar orbitals.", "spin_orbit_coupling": "Its shift is that of self-consistent two-component PBE0, in a triple-zeta basis with spin–orbit core potentials on heavy atoms. A light degenerate radical has its first-order lowering instead, and a free F, Cl or Br atom has its hydride's shift plus that lowering (an atom's from the DFT code's built-in PBE atom)."}, "check_against_measurements": "This reaction counts as unchecked, as the check had too few cases like it. On 16 measured enthalpies of reductive elimination (of H2, CH4, SiH4 or a halogen, mostly from groups 13 and 14), ωB97M-V is off by a mean of 11 kJ/mol (3.7%), and passes the marks that were set beforehand.", "check_of_the_search": "Of 139 random reactions that were searched again, with 2.5 times the effort and other random starts, 0 of 263 species and 2 of 32 saddles came out over 4 kJ/mol lower. The largest fall in a barrier was 41 kJ/mol (13%). The reaction enthalpies moved by a mean of 0.1 kJ/mol (0.04%). That leaves out 1 whose repeat hadn't ended.", "products_less_reactants": {"enthalpy_at_298_K_kJ_per_mol": {"ωB97M-V": 92.3, "PBE0-D3(BJ)": 92.6, "r²SCAN-D4": 104.0, "ωB97M(2)": 98.2, "CCSD(T)": 90.3}, "agreement": "The 5 values agree on its sign. They span 14 kJ/mol, or 15% of ωB97M-V's.", "its_parts_kJ_per_mol": {"ωB97M-V electronic energy": 90.9, "spin–orbit shift": -1.3, "PBE0-D3(BJ) zero-point energy": 0.0, "heating to 298 K": 2.7}, "PBE0-D3(BJ)_entropy_at_298_K_J_per_mol_K": 154, "ωB97M-V_Gibbs_energy_at_1_bar_kJ_per_mol": {"298 K": 46, "500 K": 14, "700 K": -18}, "D3(BJ)_dispersion's_part_of_PBE0's_value_kJ_per_mol": 8.7}, "barrier": {"path": "One step, in the reactant's spin, in which a hydrogen moves from the centre to the ligand, which leaves. No other mechanism was searched, and one may be faster.", "search": "It's the lowest found in 24 tries with the learned potential OrbMol-v2, refined in PBE0-D3(BJ). Only the potential's own saddle, which lies close by, was followed downhill to both sides.", "check_against_measurements": "This reaction counts as unchecked, as the check had too few cases like it. A check on 9 measured activation energies (of β-hydride elimination from alkyls of B, Al and Ga, and of the decay of SiH4, Si2H6 and GeH4) missed its marks, as only 5 gave a saddle in PBE0. With ωB97M-V added for such saddles, 9 of the same cases give one, and ωB97M-V is off by a mean of 10 kJ/mol (6.3%), and most on Si2H6, whose saddle lies under its products. Its changes between like molecules are 83% off, and too few are clear for a verdict.", "from_the_separate_reactants_to_the_saddle_without_tunnelling": {"enthalpy_at_298_K_kJ_per_mol": {"ωB97M-V": 198.1, "PBE0-D3(BJ)": 183.3, "r²SCAN-D4": 172.8, "ωB97M(2)": 196.3, "CCSD(T)": 190.0}, "agreement": "The 5 values agree on its sign. They span 25 kJ/mol, or 13% of ωB97M-V's.", "its_parts_kJ_per_mol": {"ωB97M-V electronic energy": 204.5, "spin–orbit shift": -0.3, "PBE0-D3(BJ) zero-point energy": -5.7, "heating to 298 K": -0.4}, "PBE0-D3(BJ)_entropy_at_298_K_J_per_mol_K": -2, "ωB97M-V_Gibbs_energy_at_1_bar_kJ_per_mol": {"298 K": 199, "500 K": 199, "700 K": 199}, "D3(BJ)_dispersion's_part_of_PBE0's_value_kJ_per_mol": -0.2}, "saddle_in_PBE0-D3(BJ)": {"imaginary_wavenumber_cm⁻¹": 1374, "breaking": [{"bond": "Sn–H", "length_Å": 1.765, "order": 0.72}, {"bond": "Sn–O", "length_Å": 2.152, "order": 0.65}], "forming": [{"bond": "O–H", "length_Å": 1.488, "order": 0.23}], "moving_hydrogen's_intrinsic_charge_e": 0.13, "centre's_intrinsic_charge_e": 0.58, "atoms_Å": "Sn 0.000 0.000 0.000; H 1.489 -0.823 -0.286; H -1.208 -0.578 1.149; H 0.330 1.640 -0.404; C -0.276 -1.208 4.202; C 0.462 -0.983 2.899; C 1.885 -0.508 3.116; O -0.247 -0.018 2.138; H -1.296 -1.545 4.012; H -0.324 -0.277 4.770; H 0.230 -1.961 4.811; H 0.493 -1.937 2.347; H 1.885 0.425 3.683; H 2.464 -1.251 3.667; H 2.390 -0.333 2.163"}}, "rates": {"method": "Transition-state theory for this one path, with no tunnelling or recrossing. It's capped where the step or its reverse would outrun the collisions of hard spheres 5 Å across. It's the forward rate alone, in the high-pressure limit, so a small molecule at a reactor's pressure can be far slower, and a surface far faster. The rates aren't checked against measurements, and an error of 10 kJ/mol changes one 8-fold at 300 °C. The methods share their entropies, whose error can be tenfold too, and isn't in the spread.", "200 °C": {"log10_of_the_rate_per_s": {"ωB97M-V": -8.9, "PBE0-D3(BJ)": -7.3, "r²SCAN-D4": -6.2, "ωB97M(2)": -8.7, "CCSD(T)": -8.0}, "spread_across_methods_in_powers_of_ten": 2.8, "in_ωB97M-V": {"set_by": "the saddle", "ΔH_kJ_per_mol": 197, "log10_of_the_prefactor_of_exp(−ΔH/RT)_per_s": 12.8}}, "300 °C": {"log10_of_the_rate_per_s": {"ωB97M-V": -5.0, "PBE0-D3(BJ)": -3.7, "r²SCAN-D4": -2.7, "ωB97M(2)": -4.9, "CCSD(T)": -4.3}, "spread_across_methods_in_powers_of_ten": 2.3, "in_ωB97M-V": {"set_by": "the saddle", "ΔH_kJ_per_mol": 197, "log10_of_the_prefactor_of_exp(−ΔH/RT)_per_s": 12.9}}, "400 °C": {"log10_of_the_rate_per_s": {"ωB97M-V": -2.3, "PBE0-D3(BJ)": -1.2, "r²SCAN-D4": -0.3, "ωB97M(2)": -2.2, "CCSD(T)": -1.7}, "spread_across_methods_in_powers_of_ten": 2.0, "in_ωB97M-V": {"set_by": "the saddle", "ΔH_kJ_per_mol": 196, "log10_of_the_prefactor_of_exp(−ΔH/RT)_per_s": 12.9}}}, "species": [{"species": "SnH3(OiPr)", "name": "trihydrido(isopropoxo)tin", "formula": "C3H10OSn", "spin": "singlet", "starts_relaxed": {"by the learned potential": 24, "by DFT, until clearly higher": 3}, "in_PBE0-D3(BJ)": {"bonds_to_the_centre": [{"ligand": "H", "count": 2, "distances_Å": {"Sn–H": 1.712}, "bond_order": 0.92, "relaxed_force_constant_N_per_m": 217, "ligand's_intrinsic_charge_e": -0.16}, {"ligand": "H", "count": 1, "distances_Å": {"Sn–H": 1.701}, "bond_order": 0.94, "relaxed_force_constant_N_per_m": 226, "ligand's_intrinsic_charge_e": -0.13}, {"ligand": "OiPr", "count": 1, "distances_Å": {"Sn–O": 1.97}, "bond_order": 0.73, "relaxed_force_constant_N_per_m": 313, "ligand's_intrinsic_charge_e": -0.49}], "angles_degrees": {"H–Sn–H": [111, 112, 114], "H–Sn–O": [104, 107, 109]}, "centre's_charge_e": {"intrinsic": 0.93, "Bader": 1.67}, "dipole_moment_D": 1.26, "highest_filled_level_eV": -7.44, "orbital_gap_eV": 7.0, "zero_point_energy_kJ_per_mol": 309.3, "entropy_at_298_K_J_per_mol_K": 380, "strongest_harmonic_infrared_bands_[cm⁻¹,km/mol]": [[684, 161], [703, 170], [1166, 89], [1933, 252], [1972, 135]], "atoms_Å": "Sn 0.000 0.000 0.000; H 0.626 -1.444 -0.674; H -1.550 0.403 -0.575; H 1.105 1.294 -0.167; C -0.037 -1.472 3.979; C 0.608 -1.161 2.644; C 1.951 -0.473 2.815; O -0.297 -0.356 1.915; H -1.001 -1.959 3.830; H -0.203 -0.547 4.535; H 0.599 -2.128 4.576; H 0.772 -2.112 2.110; H 1.819 0.482 3.327; H 2.635 -1.091 3.400; H 2.428 -0.278 1.850"}}, {"species": "SnH2", "name": "tin dihydride", "formula": "H2Sn", "spin": "singlet", "spins_tried": ["singlet", "triplet"], "starts_relaxed": {"by the learned potential": 18, "by DFT, until clearly higher": 6}, "in_PBE0-D3(BJ)": {"bonds_to_the_centre": [{"ligand": "H", "count": 2, "distances_Å": {"Sn–H": 1.774}, "bond_order": 0.97, "relaxed_force_constant_N_per_m": 176, "ligand's_intrinsic_charge_e": -0.16}], "angles_degrees": {"H–Sn–H": [91]}, "centre's_charge_e": {"intrinsic": 0.32, "Bader": 0.84}, "dipole_moment_D": 0.67, "highest_filled_level_eV": -6.62, "orbital_gap_eV": 3.63, "zero_point_energy_kJ_per_mol": 25.4, "entropy_at_298_K_J_per_mol_K": 230, "strongest_harmonic_infrared_bands_[cm⁻¹,km/mol]": [[786, 76], [1730, 846]], "atoms_Å": "Sn 0.000 0.000 0.000; H 1.169 0.105 -1.330; H 1.075 -1.102 0.882"}}, {"species": "iPrOH", "name": "isopropanol", "formula": "C3H8O", "smiles": "CC(C)O", "spin": "singlet"}], "run_times": ["search over shapes, conformers and spins, with the learned potential OrbMol-v2, 3 runs (3 to 15 atoms): 14 to 112 s each on 4 vCPUs (AMD EPYC).", "PBE0-D3(BJ) relaxations and vibrations, in the DFT code (15 atoms): 250 s on 8 vCPUs (AMD EPYC).", "single points in four functionals, with PBE0's charges and bond orders, in the DFT code, 2 runs (15 atoms): 85 to 89 s each on 8 vCPUs (AMD EPYC).", "PBE0-D3(BJ) relaxations and vibrations, in the DFT code, 2 runs (3 to 12 atoms): 21 to 38 s each on 4 vCPUs (AMD EPYC).", "single points in four functionals, with PBE0's charges and bond orders, in the DFT code, 2 runs (3 to 12 atoms): 17 to 40 s each on 4 vCPUs (AMD EPYC).", "PBE0 single points without and with spin–orbit coupling, in the DFT code, 4 runs (3 to 15 atoms): 4 to 14 s each on 4 vCPUs (AMD EPYC).", "CCSD(T) in a triple-zeta basis, and MP2 in a quadruple-zeta one, in the DFT code, 2 runs (15 atoms): 87 to 106 s each on 16 vCPUs (AMD EPYC).", "CCSD(T) in a triple-zeta basis, and MP2 in a quadruple-zeta one, in the DFT code (3 atoms): 6 s on 4 vCPUs (AMD EPYC).", "CCSD(T) in a triple-zeta basis, and MP2 in a quadruple-zeta one, in the DFT code (12 atoms): 17 s on 8 vCPUs (AMD EPYC).", "search for the saddle point, with the learned potential OrbMol-v2 (15 atoms): 250 s on 4 vCPUs (AMD EPYC).", "PBE0-D3(BJ) saddle search and vibrations, in the DFT code (15 atoms): 139 s on 8 vCPUs (AMD EPYC)."]}